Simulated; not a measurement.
{"material": "amorphous Hf₀.₉La₀.₁O₁.₆₇N₀.₁₉ on 3C-SiC", "family": "amorphous insulators on silicon, germanium and other cubic channels", "design": {"channel": "3C-SiC", "host": "Hf", "guest": "La", "share": 0.1, "nitrogen": 0.1}, "what": "one cell of amorphous Hf₀.₉La₀.₁O₁.₆₇N₀.₁₉", "formula": "Hf32La3N7O58", "method": "Quenched from the melt with the learned potential PET-MAD, which also gave the vibrations, and relaxed with its cell in r²SCAN (our DFT code). The gap with vibrations is from one snapshot, so its difference from the gap at rest is noisy. A gap is at Γ. It passes over one filled level for every 20 anions, and up to as many empty ones that are spread over fewer than ten atoms. The optical permittivity is from r²SCAN in VASP.", "check_against_measurements": {"summary": "This method failed its check, against internal photoemission from one group on 12 channels and photoemission from seven groups on silicon. Between channels, a change in the insulator's conduction edge over the channel's valence edge was 0.68 eV off (root mean square), where 0.5 was allowed and predicting no change gives 0.70. A change of insulator was 0.69 eV off for electrons, against 0.64, and 0.87 for holes, against 0.92. Without silica, both were about twice as far off as predicting no change. Against internal photoemission, the conduction edges of insulators other than silica lay 0.5 eV too low on silicon, on average, and 0.5 eV too high on germanium. Barriers for holes were 0.7 eV too high on average, and Al₂O₃'s and HfO₂'s on silicon 0.9 to 2.3 eV too high. Nine of the alloy channels weren't compared, SiGe among them. The channel's gap, which the barrier for electrons subtracts, is unchecked, as are the density, the permittivity and the bonds.", "properties": {}}, "caveats": ["By our own rule, a cell is partly crystallised if its cations' strongest Bragg peak is over half a perfect crystal's. Glassy ones have 0.15 to 0.4 of it, and some lie between.", "The hybrid's gaps of these glasses can miss those of real films by about 2 eV either way. Silica's is 9.9 eV against a measured 8.9 (Afanas'ev and Stesmans, 2000)."], "quench_ps": 13.8, "partly_crystallised": false, "density_g_cm3": 9.044, "optical_permittivity_zz": 4.622, "gap_ev": {"r2scan": 3.921, "hse06": 4.818, "dielectric_dependent_pbe0": 5.289, "dielectric_dependent_pbe0_with_vibrations": 5.075}, "cations": {"Hf": {"anions_around": 6.188, "median_bond_angstrom": 2.112}, "La": {"anions_around": 8.0, "median_bond_angstrom": 2.559}}, "largest_force_left_ev_angstrom": 0.019, "structure_from_learned_potential": {"lattice_angstrom": [[10.923, 0.0, 0.0], [0.0, 10.923, 0.0], [0.0, 0.0, 10.923]], "sites_fractional": [["La", 0.2849, 0.1418, 0.4517], ["O", 0.5034, 0.9726, 0.9142], ["O", 0.4777, 0.8756, 0.659], ["Hf", 0.5502, 0.0673, 0.2636], ["Hf", 0.4547, 0.3903, 0.308], ["O", 0.308, 0.6719, 0.7737], ["Hf", 0.6698, 0.0921, 0.9078], ["Hf", 0.0792, 0.687, 0.1527], ["O", 0.9191, 0.0512, 0.2721], ["O", 0.7734, 0.7339, 0.27], ["Hf", 0.7219, 0.3245, 0.1666], ["N", 0.5375, 0.3865, 0.1362], ["O", 0.5141, 0.2203, 0.9006], ["Hf", 0.9382, 0.18, 0.4096], ["O", 0.0174, 0.229, 0.5974], ["O", 0.7736, 0.4924, 0.2121], ["O", 0.8763, 0.5616, 0.6209], ["La", 0.3817, 0.7986, 0.3301], ["O", 0.116, 0.7708, 0.5914], ["O", 0.9513, 0.9001, 0.7545], ["Hf", 0.6124, 0.0352, 0.5605], ["Hf", 0.5479, 0.8406, 0.0387], ["O", 0.2628, 0.3523, 0.1474], ["O", 0.7488, 0.8057, 0.0517], ["O", 0.1689, 0.7162, 0.332], ["O", 0.109, 0.2246, 0.352], ["N", 0.187, 0.5917, 0.0136], ["O", 0.3464, 0.1667, 0.7005], ["Hf", 0.0736, 0.9881, 0.1546], ["O", 0.4633, 0.9241, 0.1878], ["Hf", 0.9972, 0.4055, 0.6418], ["O", 0.6261, 0.6338, 0.6662], ["Hf", 0.4998, 0.2732, 0.7158], ["O", 0.5605, 0.6691, 0.1313], ["Hf", 0.6854, 0.3106, 0.4977], ["Hf", 0.2241, 0.538, 0.398], ["Hf", 0.9053, 0.8246, 0.9285], ["La", 0.8969, 0.54, 0.3793], ["O", 0.3068, 0.3716, 0.423], ["Hf", 0.2225, 0.7595, 0.9244], ["O", 0.8057, 0.7083, 0.7999], ["O", 0.382, 0.4355, 0.9481], ["Hf", 0.9512, 0.7333, 0.6631], ["Hf", 0.0872, 0.3249, 0.1923], ["Hf", 0.3036, 0.4942, 0.7958], ["Hf", 0.745, 0.5205, 0.7708], ["O", 0.0804, 0.5087, 0.2593], ["O", 0.6718, 0.368, 0.6791], ["O", 0.1322, 0.4421, 0.7708], ["O", 0.1843, 0.9741, 0.2964], ["O", 0.7298, 0.9224, 0.8626], ["O", 0.0033, 0.3634, 0.0216], ["O", 0.0823, 0.5002, 0.5111], ["N", 0.9304, 0.643, 0.0462], ["O", 0.0452, 0.6916, 0.8264], ["O", 0.9847, 0.8363, 0.2442], ["O", 0.6633, 0.2244, 0.31], ["Hf", 0.9562, 0.0781, 0.6955], ["Hf", 0.8075, 0.9196, 0.1967], ["O", 0.6596, 0.0197, 0.1078], ["N", 0.3678, 0.559, 0.2678], ["Hf", 0.3982, 0.2758, 0.0543], ["O", 0.365, 0.7569, 0.0435], ["N", 0.4226, 0.4388, 0.673], ["O", 0.6008, 0.0978, 0.7285], ["O", 0.5519, 0.7256, 0.8943], ["O", 0.2554, 0.9059, 0.797], ["O", 0.7712, 0.1326, 0.5236], ["O", 0.3035, 0.1268, 0.9949], ["O", 0.7174, 0.8848, 0.5975], ["O", 0.3337, 0.6504, 0.5184], ["O", 0.7668, 0.2248, 0.0192], ["O", 0.0081, 0.0164, 0.5102], ["O", 0.9068, 0.7611, 0.4787], ["O", 0.9035, 0.4273, 0.8061], ["O", 0.0618, 0.1319, 0.8299], ["O", 0.6954, 0.9518, 0.348], ["O", 0.2634, 0.9162, 0.4975], ["Hf", 0.9495, 0.1897, 0.9616], ["Hf", 0.5031, 0.5655, 0.5493], ["O", 0.7086, 0.5111, 0.947], ["O", 0.5294, 0.2145, 0.5368], ["O", 0.9062, 0.9929, 0.0327], ["N", 0.1001, 0.8443, 0.033], ["Hf", 0.6272, 0.8068, 0.7571], ["O", 0.5565, 0.7203, 0.4403], ["Hf", 0.3554, 0.0543, 0.8446], ["Hf", 0.0825, 0.8677, 0.4263], ["Hf", 0.7386, 0.6198, 0.0898], ["Hf", 0.0265, 0.5242, 0.9279], ["N", 0.5869, 0.4525, 0.4275], ["O", 0.8287, 0.1417, 0.8125], ["O", 0.0757, 0.1604, 0.0972], ["O", 0.9026, 0.2991, 0.2564], ["Hf", 0.3027, 0.8081, 0.6398], ["O", 0.8653, 0.357, 0.4859], ["O", 0.4183, 0.1947, 0.2491], ["Hf", 0.4054, 0.5704, 0.0887], ["Hf", 0.7201, 0.7916, 0.4343], ["O", 0.4805, 0.0119, 0.4255]]}, "structure_after_r2scan": {"lattice_angstrom": [[10.841, -0.1, -0.322], [-0.1, 10.981, -0.171], [-0.322, -0.171, 11.047]], "sites_fractional": [["La", 0.279, 0.1414, 0.4753], ["O", 0.5154, 0.9885, 0.9438], ["O", 0.4812, 0.8771, 0.6555], ["Hf", 0.5457, 0.0885, 0.2693], ["Hf", 0.4317, 0.3759, 0.3031], ["O", 0.2917, 0.6747, 0.7767], ["Hf", 0.679, 0.0923, 0.9117], ["Hf", 0.0661, 0.6994, 0.1527], ["O", 0.9284, 0.0686, 0.2621], ["O", 0.7706, 0.6766, 0.2785], ["Hf", 0.7337, 0.2798, 0.1702], ["N", 0.5369, 0.2757, 0.1647], ["O", 0.523, 0.2366, 0.8929], ["Hf", 0.9431, 0.1876, 0.4102], ["O", 0.0222, 0.2336, 0.5949], ["O", 0.7456, 0.4587, 0.1814], ["O", 0.8788, 0.5643, 0.6186], ["La", 0.3864, 0.8183, 0.3396], ["O", 0.1144, 0.778, 0.5977], ["O", 0.9476, 0.9059, 0.754], ["Hf", 0.6145, 0.0234, 0.5762], ["Hf", 0.5327, 0.8303, 0.0343], ["O", 0.2828, 0.3511, 0.1532], ["O", 0.7349, 0.8097, 0.0666], ["O", 0.1647, 0.7248, 0.3322], ["O", 0.1126, 0.2332, 0.3556], ["N", 0.179, 0.6066, 0.0225], ["O", 0.3459, 0.17, 0.6952], ["Hf", 0.0738, 0.9962, 0.1612], ["O", 0.4823, 0.9321, 0.1896], ["Hf", 0.0027, 0.4122, 0.6372], ["O", 0.619, 0.6217, 0.6599], ["Hf", 0.5045, 0.2792, 0.7117], ["O", 0.547, 0.6544, 0.1065], ["Hf", 0.6846, 0.2989, 0.5001], ["Hf", 0.2194, 0.5513, 0.3978], ["Hf", 0.8976, 0.83, 0.9239], ["La", 0.8888, 0.5184, 0.361], ["O", 0.3123, 0.3968, 0.4351], ["Hf", 0.2044, 0.7723, 0.9202], ["O", 0.8039, 0.7093, 0.7939], ["O", 0.3899, 0.4539, 0.9586], ["Hf", 0.9467, 0.7395, 0.6583], ["Hf", 0.0991, 0.3264, 0.1937], ["Hf", 0.3139, 0.502, 0.7953], ["Hf", 0.746, 0.5183, 0.7625], ["O", 0.0811, 0.5104, 0.2534], ["O", 0.676, 0.3609, 0.6793], ["O", 0.1389, 0.4495, 0.7737], ["O", 0.1875, 0.9732, 0.3016], ["O", 0.7281, 0.9171, 0.8629], ["O", 0.0205, 0.3666, 0.0205], ["O", 0.0825, 0.501, 0.5064], ["N", 0.9201, 0.6414, 0.0399], ["O", 0.0401, 0.6968, 0.8285], ["O", 0.9724, 0.8468, 0.2413], ["O", 0.7074, 0.1951, 0.3398], ["Hf", 0.944, 0.081, 0.6831], ["Hf", 0.8025, 0.9487, 0.1843], ["O", 0.6798, 0.0724, 0.1234], ["N", 0.3662, 0.5637, 0.2728], ["Hf", 0.4057, 0.2813, 0.0292], ["O", 0.3511, 0.7712, 0.0498], ["N", 0.4256, 0.4425, 0.6746], ["O", 0.5782, 0.0849, 0.7435], ["O", 0.526, 0.744, 0.8742], ["O", 0.2689, 0.9085, 0.8036], ["O", 0.7804, 0.1208, 0.5607], ["O", 0.3106, 0.1357, 0.9711], ["O", 0.7187, 0.8674, 0.5928], ["O", 0.3342, 0.6589, 0.5222], ["O", 0.7838, 0.2374, 0.0045], ["O", 0.01, 0.0222, 0.5009], ["O", 0.9119, 0.7648, 0.4736], ["O", 0.9072, 0.4283, 0.7995], ["O", 0.0594, 0.1451, 0.8176], ["O", 0.7074, 0.9343, 0.3314], ["O", 0.2638, 0.9171, 0.5068], ["Hf", 0.9604, 0.1917, 0.9516], ["Hf", 0.4972, 0.5558, 0.5309], ["O", 0.6942, 0.5249, 0.9267], ["O", 0.5353, 0.1995, 0.5463], ["O", 0.9024, 0.0038, 0.0238], ["N", 0.0876, 0.8507, 0.0353], ["Hf", 0.6304, 0.794, 0.7483], ["O", 0.559, 0.7103, 0.4348], ["Hf", 0.3813, 0.0563, 0.8332], ["Hf", 0.08, 0.8675, 0.4295], ["Hf", 0.7297, 0.6094, 0.0894], ["Hf", 0.0231, 0.5241, 0.9281], ["N", 0.5818, 0.4313, 0.4227], ["O", 0.8262, 0.1333, 0.8097], ["O", 0.0866, 0.1631, 0.0966], ["O", 0.9135, 0.3096, 0.2579], ["Hf", 0.3037, 0.8054, 0.6448], ["O", 0.8636, 0.3527, 0.4879], ["O", 0.3992, 0.1863, 0.3216], ["Hf", 0.3663, 0.5868, 0.0946], ["Hf", 0.7251, 0.783, 0.4175], ["O", 0.5018, 0.9967, 0.4268]]}, "run_times": ["r²SCAN and HSE06 on the channel's crystal in our DFT code (8 atoms): 9 s on 16 vCPUs (AMD EPYC).", "melt, quench and vibrations of the glass with PET-MAD, 6 runs (100 atoms): 1,601 to 2,308 s each on 4 vCPUs (AMD EPYC).", "r²SCAN relaxation of the glass in our DFT code, 6 runs (100 atoms): 247 to 992 s each on 16 vCPUs (Intel Xeon).", "levels of the glass in our DFT code, once with HSE06 and twice with dielectric-dependent PBE0, 6 runs (100 atoms): 444 to 2,434 s each on 16 vCPUs (AMD EPYC, Intel Xeon).", "melt and quench of the insulator on the channel with PET-MAD, 10 runs (229 atoms): 585 to 1,123 s each on 16 vCPUs (AMD EPYC, Intel Xeon).", "r²SCAN relaxation of the stack in our DFT code, 10 runs (229 atoms): 126 to 320 s each on 16 vCPUs (AMD EPYC, Intel Xeon)."]}